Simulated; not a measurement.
{"material": "WTe₂ on Mo₀.₂₅W₀.₇₅Se₂", "family": "stacked monolayers of transition-metal dichalcogenides", "design": {"first": "Mo0.25W0.75Se2", "second": "WTe2"}, "what": "The band offsets of one monolayer on another. The barrier for an electron is the second sheet's conduction edge less the first's, and for a hole the first's valence edge less the second's. Where a sheet's two faces are of different elements, the one named last faces the other sheet. A polar sheet's free structure may be given either way up. No sheet's stability was tested. Structures are Cartesian, in Å.", "method": "Each free sheet is relaxed in r²SCAN+rVV10 within its structure type, after a rough relaxation in PBEsol. Its band edges against the vacuum are HSE06's, with r²SCAN's shift by spin–orbit coupling. A slightly strained common cell, relaxed in r²SCAN+rVV10, adds the dipole that joining makes. It stands for a twisted or incommensurate stack, on which the spacing and binding depend. The sheets' mixing of states and screening of each other are left out, as are excitons, and an alloy is one ordered cell. All is in VASP, without spin polarisation.", "check_against_measurements": {"summary": "Five measured barriers for electrons, all between dichalcogenides of Mo, W or Pt, were missed by 0.07 eV on average, and the difference between two that share a sheet by 0.13 eV, against 0.29 for predicting no change. Three are differences of excitons' energies that neglect their binding, so are probably too small (Baranowski 2017, Catanzaro 2023, Zhao 2024), one is converted from a valence offset (Li 2021, with Goryca 2019's gaps), and the only one from tunnelling spectra was missed by 0.26 eV (Zhang 2025). No polar sheet, no sheet of Zr, Hf or Pd, and no gap or binding energy was checked.", "properties": {"barrier for electrons": {"bar": "missed, with only five measured junctions and four independent changes, where it asks for six of each (their error in a change was 0.13 eV, against 0.29 for predicting none)", "least_change_taken_as_resolved": "0.3 eV"}}, "failed": {"barrier for holes": "an error in a change of 1.12 eV, against a bar of 0.35 and 1.07 for predicting no change, mostly through three doubtful measurements among nine"}}, "warnings": ["This is the prismatic form of WTe₂. The monolayer that is grown has the distorted 1T′ structure instead, with a far smaller gap (Tang et al., arXiv:1703.03151)."], "caution": "Some of these results are doubtful; see the notes after them.", "first": {"name": "Mo0.25W0.75Se2", "formula": "MoW3Se8", "structure_type": "trigonal prisms, with the metals ordered in a 2×2 cell", "edges_against_the_facing_vacuum_eV": {"r2SCAN": {"valence": -5.37, "conduction": -3.743}, "HSE06": {"valence": -5.562, "conduction": -3.591}, "HSE06_with_spin_orbit_shift": {"valence": -5.36, "conduction": -3.618}}, "edges_in_this_cell's_zone": ["K", "K"], "gap_eV": 1.741, "least_direct_gap_eV": 1.741, "vacuum_rise_from_far_to_facing_side_eV": -0.0, "before_relaxing": {"symbols": ["Se", "Mo", "Se", "Se", "W", "Se", "Se", "W", "Se", "Se", "W", "Se"], "cell": [[6.7072, 0.0, 0.0], [-3.3536, 5.808606, 0.0], [0.0, 0.0, 17.349461]], "positions": [[-0.0, 1.936202, 7.0], [0.0, 0.0, 8.674731], [-0.0, 1.936202, 10.349461], [-1.6768, 4.840505, 7.0], [-1.6768, 2.904303, 8.674731], [-1.6768, 4.840505, 10.349461], [3.3536, 1.936202, 7.0], [3.3536, 0.0, 8.674731], [3.3536, 1.936202, 10.349461], [1.6768, 4.840505, 7.0], [1.6768, 2.904303, 8.674731], [1.6768, 4.840505, 10.349461]]}, "relaxed": {"symbols": ["Se", "Mo", "Se", "Se", "W", "Se", "Se", "W", "Se", "Se", "W", "Se"], "cell": [[6.612208, 0.0, 0.0], [-3.306104, 5.72634, 0.0], [0.0, 0.0, 17.330514]], "positions": [[-0.0, 1.909514, 7.0], [-0.0, 0.0, 8.665257], [-0.0, 1.909514, 10.330514], [-1.652416, 4.771583, 7.0], [-1.647469, 2.866394, 8.665257], [-1.652416, 4.771583, 10.330514], [3.306104, 1.90878, 7.003111], [-0.0, 5.719893, 8.665257], [3.306104, 1.90878, 10.327403], [1.652416, 4.771583, 7.0], [1.647469, 2.866394, 8.665257], [1.652416, 4.771583, 10.330514]]}}, "second": {"name": "WTe2", "formula": "WTe2", "structure_type": "trigonal prisms, like MoS₂", "edges_against_the_facing_vacuum_eV": {"r2SCAN": {"valence": -4.834, "conduction": -3.668}, "HSE06": {"valence": -4.999, "conduction": -3.532}, "HSE06_with_spin_orbit_shift": {"valence": -4.718, "conduction": -3.578}}, "edges_in_this_cell's_zone": ["K", "K"], "gap_eV": 1.139, "least_direct_gap_eV": 1.139, "vacuum_rise_from_far_to_facing_side_eV": -0.0, "before_relaxing": {"symbols": ["Te", "W", "Te"], "cell": [[3.6025, 0.0, 0.0], [-1.80125, 3.119857, 0.0], [0.0, 0.0, 17.598054]], "positions": [[-0.0, 2.079904, 7.0], [0.0, 0.0, 8.799027], [-0.0, 2.079904, 10.598054]]}, "relaxed": {"symbols": ["Te", "W", "Te"], "cell": [[3.541878, 0.0, 0.0], [-1.770939, 3.067357, 0.0], [0.0, 0.0, 17.598324]], "positions": [[-0.0, 2.044904, 7.0], [-0.0, 0.0, 8.799162], [-0.0, 2.044904, 10.598324]]}}, "alignment": "type II, with electrons in Mo₀.₂₅W₀.₇₅Se₂ and holes in WTe₂, 1.13 eV apart", "barriers_from_first_into_second_eV": {"electron": 0.008, "hole": -0.61}, "stack": {"principal_strains": [[-0.017, -0.017], [0.0179, 0.0179]], "spacing_A": 3.736, "rigid_binding_meV_per_A2": 17.36, "rise_of_second_sheet_by_the_dipole_eV": -0.032, "before_relaxing": {"symbols": ["Se", "Mo", "Se", "Se", "W", "Se", "Se", "W", "Se", "Se", "W", "Se", "Se", "Mo", "Se", "Se", "W", "Se", "Se", "W", "Se", "Se", "W", "Se", "Se", "Mo", "Se", "Se", "W", "Se", "Se", "W", "Se", "Se", "W", "Se", "Se", "Mo", "Se", "Se", "W", "Se", "Se", "W", "Se", "Se", "W", "Se", "Te", "W", "Te", "Te", "W", "Te", "Te", "W", "Te", "Te", "W", "Te", "Te", "W", "Te", "Te", "W", "Te", "Te", "W", "Te", "Te", "W", "Te", "Te", "W", "Te", "Te", "W", "Te", "Te", "W", "Te", "Te", "W", "Te", "Te", "W", "Te"], "cell": [[12.999402, 0.0, 0.0], [-6.4997, 11.257813, 0.0], [0.0, 0.0, 24.357838]], "positions": [[0.0, 1.877024, 7.0], [0.0, 0.0, 8.665257], [0.0, 1.877024, 10.330514], [-1.6243, 4.690395, 7.0], [-1.619437, 2.817622, 8.665257], [-1.6243, 4.690395, 10.330514], [3.24985, 1.876302, 7.003111], [0.0, 5.622569, 8.665257], [3.24985, 1.876302, 10.327403], [1.6243, 4.690395, 7.0], [1.619437, 2.817622, 8.665257], [1.6243, 4.690395, 10.330514], [-3.24985, 7.50593, 7.0], [-3.24985, 5.628906, 8.665257], [-3.24985, 7.50593, 10.330514], [-4.87415, 10.319301, 7.0], [-4.869287, 8.446529, 8.665257], [-4.87415, 10.319301, 10.330514], [0.0, 7.505209, 7.003111], [-3.24985, 11.251476, 8.665257], [0.0, 7.505209, 10.327403], [-1.62555, 10.319301, 7.0], [-1.630413, 8.446529, 8.665257], [-1.62555, 10.319301, 10.330514], [6.499701, 1.877024, 7.0], [6.499701, 0.0, 8.665257], [6.499701, 1.877024, 10.330514], [4.875401, 4.690395, 7.0], [4.880264, 2.817622, 8.665257], [4.875401, 4.690395, 10.330514], [9.749551, 1.876302, 7.003111], [6.499701, 5.622569, 8.665257], [9.749551, 1.876302, 10.327403], [8.124001, 4.690395, 7.0], [8.119138, 2.817622, 8.665257], [8.124001, 4.690395, 10.330514], [3.249851, 7.50593, 7.0], [3.249851, 5.628906, 8.665257], [3.249851, 7.50593, 10.330514], [1.625551, 10.319301, 7.0], [1.630414, 8.446529, 8.665257], [1.625551, 10.319301, 10.330514], [6.499701, 7.505209, 7.003111], [3.249851, 11.251476, 8.665257], [6.499701, 7.505209, 10.327403], [4.874151, 10.319301, 7.0], [4.869288, 8.446529, 8.665257], [4.874151, 10.319301, 10.330514], [7.309678, 5.943238, 17.357838], [7.809655, 7.96387, 15.558676], [7.309678, 5.943238, 13.759514], [8.309632, 2.479296, 17.357838], [8.809609, 4.499928, 15.558676], [8.309632, 2.479296, 13.759514], [2.809886, 10.273166, 17.357838], [9.809563, 1.035986, 15.558676], [2.809886, 10.273166, 13.759514], [3.809839, 6.809224, 17.357838], [4.309816, 8.829856, 15.558676], [3.809839, 6.809224, 13.759514], [4.809793, 3.345281, 17.357838], [5.30977, 5.365914, 15.558676], [4.809793, 3.345281, 13.759514], [-0.689953, 11.139152, 17.357838], [6.309724, 1.901971, 15.558676], [-0.689953, 11.139152, 13.759514], [0.310001, 7.675209, 17.357838], [0.809977, 9.695842, 15.558676], [0.310001, 7.675209, 13.759514], [1.309954, 4.211267, 17.357838], [1.809931, 6.231899, 15.558676], [1.309954, 4.211267, 13.759514], [2.309908, 0.747324, 17.357838], [2.809885, 2.767957, 15.558676], [2.309908, 0.747324, 13.759514], [-3.189838, 8.541195, 17.357838], [-2.689861, 10.561827, 15.558676], [-3.189838, 8.541195, 13.759514], [-2.189885, 5.077252, 17.357838], [-1.689908, 7.097885, 15.558676], [-2.189885, 5.077252, 13.759514], [11.809471, 1.61331, 17.357838], [-0.689954, 3.633942, 15.558676], [11.809471, 1.61331, 13.759514], [6.309724, 9.40718, 17.357838], [0.31, 0.17, 15.558676], [6.309724, 9.40718, 13.759514]]}, "relaxed": {"symbols": ["Se", "Mo", "Se", "Se", "W", "Se", "Se", "W", "Se", "Se", "W", "Se", "Se", "Mo", "Se", "Se", "W", "Se", "Se", "W", "Se", "Se", "W", "Se", "Se", "Mo", "Se", "Se", "W", "Se", "Se", "W", "Se", "Se", "W", "Se", "Se", "Mo", "Se", "Se", "W", "Se", "Se", "W", "Se", "Se", "W", "Se", "Te", "W", "Te", "Te", "W", "Te", "Te", "W", "Te", "Te", "W", "Te", "Te", "W", "Te", "Te", "W", "Te", "Te", "W", "Te", "Te", "W", "Te", "Te", "W", "Te", "Te", "W", "Te", "Te", "W", "Te", "Te", "W", "Te", "Te", "W", "Te"], "cell": [[12.999402, 0.0, 0.0], [-6.4997, 11.257813, 0.0], [0.0, 0.0, 24.663943]], "positions": [[0.000405, 1.874807, 7.001675], [0.000293, -0.000278, 8.689594], [0.00339, 1.876659, 10.375365], [-1.625973, 4.690335, 7.000379], [-1.618883, 2.815577, 8.687035], [-1.622024, 4.688669, 10.370068], [3.250371, 1.876432, 7.004764], [0.000505, 5.622654, 8.683059], [3.251146, 1.879301, 10.375057], [1.626547, 4.691198, 7.0], [1.621077, 2.818124, 8.68684], [1.628114, 4.695093, 10.368789], [-3.250511, 7.503906, 7.001294], [9.750043, 5.626955, 8.686828], [-3.249133, 7.499556, 10.373759], [-4.875701, 10.320117, 7.002539], [-4.869848, 8.445822, 8.689182], [-4.875164, 10.319509, 10.378686], [-0.000393, 7.505518, 7.002147], [-3.250598, 11.252574, 8.689265], [-0.002439, 7.503761, 10.364011], [-1.624747, 10.320691, 7.001872], [-1.631663, 8.44589, 8.685616], [-1.627311, 10.318139, 10.376545], [6.499615, 1.875508, 7.003068], [6.497699, 0.000289, 8.689074], [6.498831, 1.875816, 10.381726], [4.874786, 4.691438, 7.00223], [4.880412, 2.818527, 8.689796], [4.874995, 4.694538, 10.377871], [9.749292, 1.875838, 7.004955], [6.500869, 5.623424, 8.68954], [9.75048, 1.874873, 10.375931], [8.12536, 4.690542, 7.002513], [8.119975, 2.816267, 8.690161], [8.127748, 4.688596, 10.379218], [3.250292, 7.504951, 7.000944], [3.251074, 5.630746, 8.685822], [3.246839, 7.507278, 10.372036], [1.62366, 10.320838, 7.001785], [1.628695, 8.447283, 8.685215], [1.61909, 10.319846, 10.375971], [6.499865, 7.505231, 7.004944], [3.248995, 11.251534, 8.689382], [6.499671, 7.505029, 10.375487], [4.875623, 10.320351, 7.002466], [4.869923, 8.447203, 8.688448], [4.873724, 10.320798, 10.378354], [7.309652, 5.943626, 17.663471], [7.809058, 7.964525, 15.886483], [7.308823, 5.942876, 14.108299], [8.30955, 2.479144, 17.663408], [8.807268, 4.499875, 15.888588], [8.307682, 2.480485, 14.107071], [2.810004, 10.273148, 17.663352], [9.809078, 1.036328, 15.887668], [2.812222, 10.27377, 14.109576], [3.809849, 6.809169, 17.663854], [4.310611, 8.829277, 15.886937], [3.812763, 6.804719, 14.112083], [4.809765, 3.344935, 17.663506], [5.309981, 5.364168, 15.888074], [4.810478, 3.342224, 14.107647], [-0.689855, 11.139189, 17.663247], [6.309989, 1.902502, 15.887435], [-0.686294, 11.141781, 14.108801], [0.309948, 7.675363, 17.663943], [0.811012, 9.69711, 15.888045], [0.31297, 7.676949, 14.116303], [1.309894, 4.21096, 17.663789], [1.810791, 6.231409, 15.888613], [1.307881, 4.207416, 14.115021], [2.309681, 0.747034, 17.662976], [2.811358, 2.766408, 15.887739], [2.309761, 0.747312, 14.10857], [-3.189885, 8.541426, 17.663065], [-2.688948, 10.563013, 15.886741], [-3.189136, 8.545207, 14.11093], [-2.190039, 5.077542, 17.66376], [-1.690047, 7.098767, 15.888132], [-2.194459, 5.07953, 14.114172], [11.809702, 1.613209, 17.663245], [-0.691415, 3.633967, 15.888622], [11.805493, 1.613392, 14.109866], [6.309786, 9.407313, 17.662832], [0.309225, 0.169736, 15.88579], [6.310041, 9.406441, 14.107856]]}}, "notes_on_the_results": {"warnings": ["One barrier is too near zero for this method to settle the type of alignment."]}, "run_times": ["r²SCAN+rVV10 relaxation of a free sheet in VASP, on 5×5 k-points (12 atoms): 1,247 s on 16 vCPUs (Intel Xeon).", "r²SCAN and HSE06 bands of a free sheet in VASP, on 6×6 k-points (12 atoms): 261 s on 60 vCPUs (Intel Xeon).", "r²SCAN bands of a free sheet with spin–orbit coupling in VASP, on 6×6 k-points (12 atoms): 199 s on 60 vCPUs (Intel Xeon).", "r²SCAN+rVV10 relaxation of a free sheet in VASP, on 9×9 k-points (3 atoms): 290 s on 16 vCPUs (Intel Xeon).", "r²SCAN and HSE06 bands of a free sheet in VASP, on 18×18 k-points (3 atoms): 364 s on 16 vCPUs (AMD EPYC).", "r²SCAN bands of a free sheet with spin–orbit coupling in VASP, on 36×36 k-points (3 atoms): 452 s on 16 vCPUs (AMD EPYC).", "r²SCAN+rVV10 search for the stack's spacing in VASP, on 2×2 k-points (87 atoms): 3,521 s on 60 vCPUs (AMD EPYC).", "r²SCAN+rVV10 relaxation of the stack in VASP, on 2×2 k-points (87 atoms): 2,173 s on 60 vCPUs (AMD EPYC).", "r²SCAN+rVV10 energy and dipole of the stack in VASP, on 2×2 k-points (87 atoms): 1,135 s on 60 vCPUs (AMD EPYC).", "r²SCAN+rVV10 energy and dipole of the stack's lower sheet in VASP, on 2×2 k-points (48 atoms): 644 s on 60 vCPUs (AMD EPYC).", "r²SCAN+rVV10 energy and dipole of the stack's upper sheet in VASP, on 2×2 k-points (39 atoms): 670 s on 60 vCPUs (AMD EPYC)."]}